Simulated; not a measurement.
{"formula": "LiTaO3", "space_group": "P-1", "property": "pair of antisites", "of": {"defect": "Li and Ta on each other's sites", "charge": 0}, "method": {"name": "r²SCAN supercell, relaxed in a fixed cell", "program": "dft", "known_error": "It wasn't checked against measurement; in our tests larger cells changed it by up to 0.52 eV, and may change it by more where the two atoms aren't neighbours or leave their sites."}, "notes": ["Two nearby atoms of unlike elements, from among Li and Ta, were exchanged in a supercell of 80 atoms that repeats every 10.5 Å, and all atoms were relaxed in the fixed cell.", "Only the neutral defect was calculated, though in a crystal with a gap a charged one may cost less.", "The values leave out spin–orbit coupling.", "The remaining notes are on the crystal's structure and ground state.", "In a wide-gap oxide of Ti, V, Nb, Ta, Mo or W, the gap in r²SCAN is typically 0 to 15% below the measured edge of absorption, by our tests."], "structure": {"cell": {"a": 5.082, "b": 5.159, "c": 5.316, "alpha": 77.25, "beta": 64.97, "gamma": 79.41}, "sites": [["Li", "2i", 0.2043, 0.4563, 0.1637], ["Ta", "2i", 0.3287, 0.0209, 0.8138], ["O", "2i", 0.0268, 0.7714, 0.9433], ["O", "2i", 0.3308, 0.1974, 0.4553], ["O", "2i", 0.4552, 0.7588, 0.1064]], "relaxed_in": "r²SCAN", "starting_structure": "a calculated one from the Alexandria database"}, "values": {"energy_to_exchange_two_nearby_atoms_eV": 2.25}, "ground_state": {"method": "r²SCAN", "program": "dft", "energy_above_hull_meV_per_atom": 63, "magnetic_order": "none"}, "notes_on_the_results": {"notes": ["The cheapest pair is Li–Ta (3.44 Å), whose exchange takes 2.25 eV.", "The mean distance to the atoms that were nearest to each site goes from 2.08 to 2.07 Å with Ta on Li's site (5 O, which end at 1.94 to 2.33 Å) and from 1.99 to 2.17 Å with Li on Ta's site (6 O, which end at 1.94 to 2.49 Å). Those atoms are each site's nearest before the swap, and needn't be so afterwards. The distances that shorten by 0.4 Å or more, to under 3.6 Å, are 1 O–Ta from 3.14 to 1.78 Å, 1 O–O from 3.67 to 2.88 Å, 1 O–O from 4.09 to 2.95 Å, 1 O–O from 3.40 to 3.00 Å, 1 O–O from 4.03 to 3.06 Å and 1 O–O from 4.11 to 3.60 Å. One O atom moves by 1.1 Å.", "The crystal's gap in r²SCAN is 4.79 eV, and the swap leaves 2.0 electrons in it, about 0.6 eV above the valence band. Its empty levels lie down to about 0.2 eV under the conduction band, and further filled levels lie up to about 0.2 eV above the valence band.", "A learned potential (PET-OMat) gave DFT its first guesses, and found no other low minimum by pushing the atoms around this pair, leaving aside any in which it goes back. Also relaxed: Li–Ta (3.04 Å), 0.37 eV higher. A further pair was relaxed only with that potential, which puts Li–Ta (3.10 Å) higher, though it can misrank them.", "The remaining notes are on the crystal's structure and ground state.", "The crystal lies 63 meV per atom above another structure of this formula, a measured one (COD 2101846) in space group R3c."]}, "run_times": {"this_property": ["The learned potential PET-OMat, relaxations of a supercell with an antisite pair (80 atoms, 3 defect positions): 84 s on 16 vCPUs (Intel Xeon).", "r²SCAN relaxation in a fixed cell, 3 runs (80 atoms, 8 k-points): from 27 s (6 steps) to 36 s (7 steps) on 16 vCPUs (AMD EPYC), summing to 96 s.", "r²SCAN single point, 5 runs (80 atoms): from 32 s (8 k-points, spin-polarised) to 1.7 min (3×3×3 k-mesh) on 16 vCPUs, summing to 4.1 min.", "r²SCAN single point, 2 runs (10 atoms): 7 s (64 k-points) and 10 s (216 k-points) on 4 vCPUs (Intel Xeon).", "Together these used 1.9 vCPU-hours.", "Its runs, timed or not, include those on the perfect crystal."]}}